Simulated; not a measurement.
{"property": "how strain changes a hop's barrier", "host": "α-Al2O3", "formula": "Al2O3", "defect": "an interstitial Ga", "symbol": "Ga_i", "method": "Plane-wave PAW DFT, in a supercell of 190 sites with one k-point away from Γ, Gaussian smearing of 0.01 eV and no symmetry, at 0 K and without vibrations, dispersion or spin–orbit coupling. The starts are the lowest form and the highest saddle of the lowest path for long-range travel that a search with elastic bands had found in r²SCAN, without strain and with an older build. r²SCAN relaxed the atoms to 0.005 eV/Å without strain, and to 0.01 at each strain of the series. The saddle, to twice those forces, came from a minimum-mode search that tested its curvature and order once but not its ends, and was mostly followed by relaxations across that mode and our own Newton steps along it. HSE06 and PBEsol each moved the atoms again, without strain. Each method has its own lattice and elastic constants, and its cutoff's middle is 570 eV in r²SCAN, 510 eV in HSE06 and 510 eV in PBEsol. Each relaxed cell was searched for lower electronic states. A strained one starts from the unstrained structure and magnetic order, so another form may come lower under strain. Dipoles come from the stress less the perfect supercell's, averaged over the defect's own symmetry. Charged formation energies have Kumagai and Oba's correction, with r²SCAN's static permittivity and its slope in the strain. Their dipoles take the band edge's own slope, in place of the program's estimated offset. A barrier is a plain difference of energies.", "known_error": "This kind missed its check against measurements. The main methods missed five measured migration volumes, all small, by 93% of their mean size on average. Only one was in a host with a gap, germanium, where r²SCAN has the right sign but over twice the size. No saddle's anisotropy was checked. A migration volume can depend on the supercell's size, mostly in oxides and Ge. In r²SCAN a larger supercell changed 13 of 77 migration volumes by over 10% and 0.5 Å³, with a median of 19% among those. Ten of them were among the 32 in oxides, and two among the five in Ge.", "definitions": "Strain and stress are positive in tension. The conventional cell's a lies along x and its b in the plane of x and y, and tensors are listed as xx, yy, zz, yz, xz and xy. The elastic dipole is minus the formation energy's slope in the strain, with the atoms' chemical potentials fixed. The relaxation volume is that energy's slope in the pressure, where 1 Å³ is 6.24 meV/GPa. It's the crystal's change of volume at a fixed number of sites. An atom's listed neighbours are only its nearest, and may leave out bonds that are over about a tenth longer. A charged defect's values depend on where its electrons go, and have the Fermi level tied to the valence band's top unless they name the conduction band. Where a strain splits either edge, dipoles and slopes take its mean. The barrier is the saddle's energy over the lowest form's, which needn't lie beside it, and leaves out the defect's formation. The migration dipole is the saddle's less the mean over the lowest form's orientations, and a positive migration volume means that pressure raises the barrier. Under biaxial strain the crystal is a film on the named plane with a free face, and under uniaxial stress a bar along the named direction with free sides, both by linear elasticity. Slopes are for the printed orientation under each equivalent plane or direction. The series takes at each sign the one that lowers the energy most, as if the defect could turn, and does so for the form and the saddle separately, so it gives the easiest copy of this hop, which needn't be enough for long-range travel. The barrier's slopes hold only while a strain splits the lowest form's orientations by less than kT.", "notes": ["In its lowest form the added Ga has taken a site of Al, and the atom between the sites is the Al that it ousted.", "Another saddle on the path lay within 0.15 eV of this one, and could become the highest under strain.", "This charge needn't be the stable one at a given Fermi level."], "host_crystal": {"space_group": "R-3c", "a_b_c_Å": {"r²SCAN": [4.759, 4.759, 12.996], "HSE06": [4.753, 4.753, 12.98], "PBEsol": [4.774, 4.774, 13.014]}, "volume_per_atom_Å3": {"r²SCAN": 8.5, "HSE06": 8.46, "PBEsol": 8.56}, "bulk_modulus_GPa": {"r²SCAN": 255, "HSE06": 258, "PBEsol": 242}, "elastic_constants_in_r²SCAN_GPa": {"C11": 499, "C12": 162, "C13": 119, "C14": 22, "C24": -22, "C33": 503, "C44": 150, "C56": 22, "C66": 168}, "band_gap_eV": {"r²SCAN": 7.15, "HSE06": 8.17, "PBEsol": 6.04}, "gap_under_pressure_meV_per_GPa": {"r²SCAN": 49.6, "HSE06": 51.3, "PBEsol": 49.4}}, "lowest_form": {"charge": 3, "net_spin_μB": 0, "structure_in_r²SCAN": {"point_group_within_0.1_Å": "1", "in_words": "One Ga has 5 O at 1.84 to 2.04 Å, and lies on a site of Al, which in the perfect crystal has 6 neighbours at a mean 1.91 Å. One Al lies between the sites, with 6 O at 1.85 to 1.86 Å and 2 Al at 2.31 Å. The host's other largest moves are Al by 0.39 Å and Al by 0.39 Å.", "nearest_atoms_Å": ["Al -1.24 0.71 -0.16", "Ga 1.24 -0.71 0.16", "O 2.11 -2.12 0.95", "O -2.03 -0.59 -1.22", "O -0.44 2.00 0.90", "O 0.27 0.69 -1.24", "O -1.97 2.05 -1.22", "O -2.76 0.75 0.91", "O -0.56 -0.63 0.93", "O 1.88 0.88 0.94", "O 2.60 -0.67 -1.27", "O 0.40 -1.92 -1.26", "Al -1.23 0.71 -2.47", "Al -1.24 0.71 2.15"]}, "Bader_charges_and_volumes_in_r²SCAN": "Ga +2.02 e and 6.8 Å³; Al +2.58 e and 2.8 Å³; the perfect host's Al +2.60 e and 3.1 Å³; the perfect host's O -1.73 e and 12.1 Å³", "elastic_dipole_eV": {"r²SCAN": [10.1, 10.5, 53.5, 0.1, 0.3, -0.9], "HSE06": [9.8, 10.3, 53.0, 0.1, 0.3, -0.9], "PBEsol": [9.9, 10.3, 52.2, -0.1, 0.3, -0.8]}, "relaxation_volume_Å3": {"r²SCAN": 16.1, "HSE06": 15.8, "PBEsol": 16.7}, "relaxation_volume_with_the_Fermi_level_at_the_conduction_band_Å3": {"r²SCAN": 40.0, "HSE06": 40.4, "PBEsol": 40.4}}, "saddle": {"charge": 3, "net_spin_μB": 0, "structure_in_r²SCAN": {"point_group_within_0.1_Å": "1", "in_words": "One Ga lies between the sites, with 2 O at 1.70 to 1.75 Å, 1 O at 1.91 Å and 1 Al at 2.40 Å. One Al lies between the sites, with 6 O at 1.78 to 1.99 Å, 1 Al at 2.32 Å and 1 Ga at 2.40 Å. One Al lies between the sites, with 4 O at 1.78 to 1.87 Å, 2 O at 2.05 to 2.08 Å and 1 Al at 2.41 Å. A site of Al, which in the perfect crystal has 6 neighbours at a mean 1.91 Å, is empty, with 1 O at 1.73 Å, 4 O at 1.91 to 2.08 Å and 1 O at 2.39 Å from its middle. A site of Al, which in the perfect crystal has 6 neighbours at a mean 1.91 Å, is empty, with 5 O at 1.85 to 2.10 Å and 1 O at 2.29 Å from its middle. The host's other largest moves are O by 0.44 Å, Al by 0.36 Å and O by 0.34 Å.", "nearest_atoms_Å": ["Ga -0.27 0.24 -0.04", "Al 0.07 -1.57 2.02", "Al 0.12 1.45 -2.08", "O -0.82 -0.10 1.53", "O -1.46 1.33 -1.06", "O 0.89 -0.05 -1.32", "O 0.96 2.73 -1.15", "O -0.88 -2.85 1.23", "O 1.66 -1.52 1.19", "O -0.68 2.69 -3.18", "O 0.75 -2.81 3.25", "O 1.59 1.33 -3.25", "O 1.40 1.19 1.14", "O -1.37 -1.27 -1.03", "O -0.76 0.07 -3.20", "O 0.86 -0.18 3.29", "O -1.53 -1.44 3.34", "O -0.76 2.58 1.26", "O 0.82 -2.73 -1.16", "Al 0.04 1.32 -4.40"]}, "Bader_charges_and_volumes_in_r²SCAN": "Ga +1.98 e and 7.2 Å³; Al +2.58 e and 2.9 Å³; Al +2.58 e and 3.0 Å³", "elastic_dipole_eV": {"r²SCAN": [8.7, 17.7, 77.9, -8.6, -8.8, -2.5], "HSE06": [8.5, 17.4, 77.8, -8.6, -8.8, -2.5], "PBEsol": [8.9, 16.9, 74.9, -8.1, -8.2, -2.3]}, "relaxation_volume_Å3": {"r²SCAN": 22.7, "HSE06": 22.4, "PBEsol": 23.3}, "relaxation_volume_with_the_Fermi_level_at_the_conduction_band_Å3": {"r²SCAN": 46.6, "HSE06": 47.1, "PBEsol": 47.0}}, "hop": {"largest_moves_between_its_ends": "Ga by (-0.6, -1.3, -0.4) Å", "barrier_eV": {"r²SCAN": 2.84, "HSE06": 2.82, "PBEsol": 2.72}, "migration_dipole_eV": {"r²SCAN": [-1.4, 7.6, 24.5, -8.6, -8.8, -2.5], "HSE06": [-1.4, 7.5, 25.0, -8.6, -8.8, -2.5], "PBEsol": [-1.0, 7.0, 22.8, -8.1, -8.2, -2.3]}, "migration_volume_Å3": {"r²SCAN": 6.7, "HSE06": 6.8, "PBEsol": 6.7}, "slopes_of_the_barrier": {"meV_per_%_of_biaxial_strain": {"(0 0 1)": {"r²SCAN": 54, "HSE06": 59, "PBEsol": 54}}, "meV_per_%_of_strain_under_uniaxial_stress": {"[1 0 0]": {"r²SCAN": 61, "HSE06": 62, "PBEsol": 57}, "[0 1 0]": {"r²SCAN": -15, "HSE06": -15, "PBEsol": -13}, "[1 1 0]": {"r²SCAN": 12, "HSE06": 14, "PBEsol": 13}}}, "classical_rates_with_an_assumed_prefactor_of_1e13_per_s": {"at_400_°C": {"log10_of_hops_per_s": {"r²SCAN": -8.3, "HSE06": -8.1, "PBEsol": -7.4}, "factor_at_1_GPa_of_pressure": {"r²SCAN": 0.49, "HSE06": 0.48, "PBEsol": 0.49}, "range_of_the_methods_in_decades": 0.9}, "at_1000_°C": {"log10_of_hops_per_s": {"r²SCAN": 1.8, "HSE06": 1.9, "PBEsol": 2.2}, "factor_at_1_GPa_of_pressure": {"r²SCAN": 0.68, "HSE06": 0.68, "PBEsol": 0.68}, "range_of_the_methods_in_decades": 0.5}}}, "agreement_of_the_methods": "Each of the defect's volumes and slopes has 3 methods. Of the 9 that aren't close to zero, they agree on every sign, and their range is a median 5% of the largest size. With r²SCAN in a supercell of 380 sites with its own shape and k-point, the migration volume is 6.5 Å³ against 6.7, which differs by 2% of the host's volume per atom. Its dipole's components change by up to 1.3 eV and its principal values by 0.4, of at most 29.8. The barrier there is 2.68 eV against 2.84, a change of 6%.", "series_in_r²SCAN": {"hydrostatic_pressure": {"volume_change_%": [-1.5, 0.0, 1.5], "pressure_GPa": [3.96, 0.0, -3.71], "lowest_form": {"mean_distance_from_Ga_to_its_5_nearest_O_Å": [1.93, 1.938, 1.947]}, "saddle": {"mean_distance_from_Ga_to_its_2_nearest_O_Å": [1.716, 1.723, 1.73]}, "barrier_eV": [2.999, 2.84, 2.678]}, "biaxial_strain_on_(0 0 1)": {"strain_%": [-2.0, -1.0, 0.0, 1.0, 2.0], "stress_GPa": [-12.97, -6.27, 0.0, 5.85, 11.31], "volume_change_per_unit_strain": 1.53, "lowest_form": {"mean_distance_from_Ga_to_its_5_nearest_O_Å": [1.919, 1.929, 1.938, 1.948, 1.958]}, "saddle": {"mean_distance_from_Ga_to_its_2_nearest_O_Å": [1.717, 1.72, 1.723, 1.726, 1.728]}, "barrier_eV": [2.69, 2.775, 2.84, 2.882, 2.902]}, "uniaxial_stress_along_[1 0 0]_unless_another_is_named": {"strain_%": [-1.0, 0.0, 1.0], "stress_GPa": [-4.31, 0.0, 4.23], "volume_change_per_unit_strain": 0.54, "lowest_form": {"direction": ["[1 1 0]", null, "[0 1 0]"], "mean_distance_from_Ga_to_its_5_nearest_O_Å": [1.934, 1.938, 1.941]}, "saddle": {"direction": ["[1 0 0]", null, "[0 1 0]"], "mean_distance_from_Ga_to_its_2_nearest_O_Å": [1.72, 1.723, 1.724]}, "barrier_eV": [2.786, 2.84, 2.832]}}, "run_times": ["r²SCAN relaxation and search for lower states of the perfect supercell, in the DFT code (190 atoms): 118 s on 8 vCPUs (AMD EPYC).", "r²SCAN relaxation and search for lower states, in the DFT code (191 atoms): 134 s on 8 vCPUs (Intel Xeon).", "r²SCAN relaxations and searches for lower states under strain of the perfect supercell, in the DFT code, 5 runs (190 atoms): 191 to 291 s each on 8 vCPUs (AMD EPYC).", "r²SCAN relaxations and searches for lower states under strain, in the DFT code (191 atoms): 618 s on 8 vCPUs (AMD EPYC).", "r²SCAN saddle search and search for lower states, in the DFT code (191 atoms): 1,052 s on 8 vCPUs (Intel Xeon).", "r²SCAN saddle searches and searches for lower states under strain, in the DFT code (191 atoms): 894 s on 8 vCPUs (AMD EPYC).", "HSE06 relaxation and search for lower states of the perfect supercell, in the DFT code (190 atoms): 35 s on one H200.", "HSE06 relaxation and search for lower states, in the DFT code (191 atoms): 31 s on one H200.", "HSE06 saddle search and search for lower states, in the DFT code (191 atoms): 22 s on one H200.", "PBEsol relaxation and search for lower states of the perfect supercell, in the DFT code (190 atoms): 55 s on 8 vCPUs (AMD EPYC).", "PBEsol relaxation and search for lower states, in the DFT code (191 atoms): 115 s on 8 vCPUs (Intel Xeon).", "PBEsol saddle search and search for lower states, in the DFT code (191 atoms): 137 s on 8 vCPUs (Intel Xeon).", "r²SCAN relaxation and search for lower states of the perfect supercell, in the DFT code (380 atoms): 206 s on 16 vCPUs (AMD EPYC).", "r²SCAN relaxation and search for lower states, in the DFT code (381 atoms): 316 s on 16 vCPUs (Intel Xeon).", "r²SCAN saddle search and search for lower states, in the DFT code (381 atoms): 249 s on 16 vCPUs (AMD EPYC)."]}